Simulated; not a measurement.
{"material": "AlN with Sr on 12.5% of the cation sites and Zr on 12.5% of the cation sites, stress-free", "series": ["AlN with 6 X on cation sites and 6 Zr on cation sites, in a cell of 48 formula units, stress-free: the element X changes", "AlN with 6 Sr on cation sites and 6 X on cation sites, in a cell of 48 formula units, stress-free: the element X changes", "AlN with n Sr on cation sites and n Zr on cation sites, in a cell of 48 formula units, stress-free: the number n changes"], "method": "Plane-wave PAW DFT in our DFT code, with static nuclei, in a neutral periodic cell of 48 formula units, Al36Sr6Zr6N48. Structures were searched with the learned potential PET-MAD, which also proposed the steps, and relaxed on r²SCAN+rVV10's forces at the k-point (¼, ¼, ¼). Values in r²SCAN, PBEsol and LDA are each relaxed again in that functional, on its own lattice, and HSE06's are single points on the r²SCAN+rVV10 structures. Energies, gaps and charges are taken on four k-points that include Γ, after a search for lower electronic states, which also tries spin in the main method, and in the others if the gap is narrow. A gap is between the last filled and the first empty level there, a defect's included. The smooth cutoff is centred at 570 eV, or 510 eV in HSE06. The cell's size and c/a are free, and it keeps its hexagonal shape. The cations are in one fixed quasi-random arrangement. Coordinations are Hoppe's effective ones, with their weighted bond lengths. The dopants' and vacancies' sites aren't searched again in the reversed state, so it can differ in energy. Uniform reversal is a climbing elastic band on which the columns of atoms along c are held in step. The atoms are otherwise free. A barrier is its top over the starting state. That top wasn't tested for a second unstable direction, so a lower way may lie beside it. The polarisation is half the charge that a reversal moves along c, by Berry phases. Those phases, and the images' and the reversed state's energies, are at (¼, ¼, ¼). The steepest slope is the field along c at which the band's own path would run downhill throughout. Nothing is relaxed in a field, so it only estimates the intrinsic coercive field. Real films switch by nuclei and moving walls, at lower fields. The free path holds no atoms, and its barrier depends on the cell's size. It was searched with PET-MAD, on which its way between the saddles rests. The other methods have only the saddle that is highest in the main one.", "known_errors": ["The checks against measurements give mean differences, for r²SCAN+rVV10 unless another method is named. Our marks were set beforehand. A value's is in brackets, and changes between compositions or stresses have to be within 50% of their size, with 80% going the right way.", "The polarisation, against the remanent one of AlScN, AlBN, AlYN, AlGdN, GaScN and ZnMgO films: 7% off on 15 values (mark 10%); the changes are 37% off; 6 of 6 go the right way. This met our marks.", "The steepest slope of a uniform reversal's energy against its polarisation, in stress-free cells, against alloy films' coercive fields: 4.0 times as large on 9 values (mark 50%). This missed our marks. In clamped AlScN it's 6 times. Films switch by nuclei and moving walls.", "That slope's relative changes, against those of coercive fields: the changes are 39% off; 12 of 14 go the right way. This met our marks.", "Barriers have no measured values. Other dopants weren't checked, nor the effects of vacancies.", "VASP's r²SCAN+rVV10 differs by 1% on 6 barriers (of 228 meV per formula unit on average).", "In undoped crystals, on 24 barriers (of 409 meV per formula unit on average), the differences from the RPA are 3% for r²SCAN+rVV10, 4% for r²SCAN, 8% for PBEsol, 4% for LDA and 2% for HSE06.", "The free path is searched twice, the second time harder, and the lower sound one is kept. ", "Our DFT code warns that the Berry phases' mesh is coarse, but 2×2×4 k-points changed 7 polarisations by 0.2% at most.", "Another quasi-random arrangement of the dopants changed 12 uniform barriers by 4% on average, and 19 meV per formula unit at most."], "starting_state": {"r²SCAN+rVV10": {"a_A": 3.277, "c_A": 5.166, "c_over_a": 1.577, "mean_u": 0.386, "least_and_most_buckling_of_a_column_A": [0.18, 0.79], "volume_per_cation_site_A3": 24.02, "by_element": {"Al": {"coordination": 3.9, "bond_A": 1.91, "bader_charge_e": 2.48}, "Zr": {"coordination": 4.0, "bond_A": 2.076, "bader_charge_e": 2.27}, "Sr": {"coordination": 4.1, "bond_A": 2.397, "bader_charge_e": 1.41}, "N": {"coordination": 3.5, "bond_A": 1.931, "bader_charge_e": -2.32}}}, "gap_eV": {"r²SCAN+rVV10": 1.47, "HSE06": 2.25}}, "uniform_reversal": {"by the layered hexagonal structure": {"motion": "Each buckled layer flattens, and buckles the other way.", "barrier_meV_per_formula_unit": {"r²SCAN+rVV10": 211.4, "r²SCAN": 219.4, "PBEsol": 168.3, "LDA": 167.4, "HSE06": 203.7}, "polarisation_uC_per_cm2": {"r²SCAN+rVV10": 117.8, "r²SCAN": 117.7, "PBEsol": 116.8, "LDA": 118.5}, "steepest_slope_as_a_field_there_and_back_MV_per_cm": {"r²SCAN+rVV10": [29.7, 33.5], "PBEsol": [25.4, 29.3], "LDA": [26.2, 29.4]}, "reversed_state's_energy_meV_per_formula_unit": {"r²SCAN+rVV10": -15.4, "r²SCAN": -14.1, "PBEsol": -13.5, "LDA": -15.2}, "no_field": "In r²SCAN the band takes another way, or is too irregular for one.", "r²SCAN+rVV10": {"anions'_mean_travel_against_the_cations_A": 1.173, "effective_charge_of_an_anion_over_that_travel_e": -3.01, "images": {"charge_switched_uC_per_cm2": [0.0, 2.2, 4.7, 15.7, 35.9, 64.4, 99.0, 152.2, 190.7, 215.4, 229.5, 232.7, 235.7], "energy_meV_per_formula_unit": [0.0, 21.7, 29.4, 66.0, 133.7, 191.8, 211.3, 193.4, 138.2, 70.1, 24.0, 8.7, -15.4], "largest_force_left_eV_per_A": 0.08}}, "top": {"r²SCAN+rVV10": {"a_A": 3.504, "c_A": 4.35, "c_over_a": 1.242, "mean_u": 0.4832, "least_and_most_buckling_of_a_column_A": [0.02, 0.1], "volume_per_cation_site_A3": 23.12, "by_element": {"Al": {"coordination": 4.3, "bond_A": 1.962, "bader_charge_e": 2.5}, "Zr": {"coordination": 4.6, "bond_A": 2.111, "bader_charge_e": 2.31}, "Sr": {"coordination": 4.8, "bond_A": 2.407, "bader_charge_e": 1.4}, "N": {"coordination": 3.9, "bond_A": 1.985, "bader_charge_e": -2.34}}}, "gap_eV": {"r²SCAN+rVV10": 2.08, "HSE06": 2.86}}}}, "lowest_free_path_found": {"search": "PET-MAD relaxed 10 paths, towards 1 reversed state. The one that was kept, by its r²SCAN+rVV10 top, began as the route by the layered hexagonal structure, taken by single columns. It has 19 high summits in PET-MAD, of which r²SCAN+rVV10 refined 1.", "barrier_meV_per_formula_unit": {"r²SCAN+rVV10": 41.5, "r²SCAN": 37.4, "PBEsol": 45.3, "LDA": 47.1, "HSE06": 37.4}, "r²SCAN+rVV10": {"barrier_eV_per_cell": 1.99, "barrier_over_the_lowest_uniform_one": 0.2, "columns_at_the_top": {"under a fifth of the way": 14, "on their way": 1, "over four fifths of the way": 9}}, "top": {"r²SCAN+rVV10": {"a_A": 3.263, "c_A": 5.315, "c_over_a": 1.629, "mean_u": 0.4803, "least_and_most_buckling_of_a_column_A": [-0.82, 0.89], "volume_per_cation_site_A3": 24.51, "by_element": {"Al": {"coordination": 3.8, "bond_A": 1.902, "bader_charge_e": 2.48}, "Zr": {"coordination": 4.0, "bond_A": 2.09, "bader_charge_e": 2.3}, "Sr": {"coordination": 4.4, "bond_A": 2.442, "bader_charge_e": 1.43}, "N": {"coordination": 3.4, "bond_A": 1.923, "bader_charge_e": -2.33}}}, "gap_eV": {"r²SCAN+rVV10": 1.8, "HSE06": 2.55}}}, "changes": {"from": "AlN, stress-free", "the barrier to uniform reversal by the layered hexagonal structure, in meV per formula unit": {"r²SCAN+rVV10": -14.8, "r²SCAN": -15.4, "PBEsol": -26.2, "LDA": -26.7, "HSE06": -19.9, "methods_agree_on_the_sign": "yes"}, "the barrier on the lowest free path found, in meV per formula unit": {"r²SCAN+rVV10": -53.5, "r²SCAN": -54.0, "PBEsol": -47.2, "LDA": -48.9, "HSE06": -54.6, "methods_agree_on_the_sign": "yes"}, "the polarisation that reverses by the layered hexagonal structure, in μC/cm²": {"r²SCAN+rVV10": -17.2, "r²SCAN": -17.0, "PBEsol": -17.0, "LDA": -17.5, "methods_agree_on_the_sign": "yes"}}, "r²SCAN+rVV10_structure_at_the_top_by_the_layered_hexagonal_structure": {"cell_A": [[10.511, 0.0, 0.0], [0.0, 12.137, 0.0], [0.0, 0.0, 8.7]], "fractional_positions": {"Al": "0.9999 0.0030 0.9687; 0.1405 0.2622 0.9796; 0.9934 0.1614 0.2260; 0.1397 0.4215 0.2080; 0.9967 0.0024 0.4816; 0.1404 0.2635 0.4717; 0.9907 0.1681 0.7230; 0.1430 0.4194 0.7396; 0.9897 0.5056 0.9634; 0.9892 0.6668 0.2318; 0.1460 0.9055 0.2447; 0.9875 0.5040 0.4874; 0.1346 0.7493 0.4827; 0.9857 0.6635 0.7201; 0.1601 0.9124 0.7076; 0.3154 0.2605 0.2254; 0.5131 0.4191 0.2310; 0.5059 0.2584 0.4706; 0.3233 0.4938 0.9873; 0.5171 0.7318 0.9734; 0.5268 0.8959 0.2291; 0.5601 0.7570 0.4881; 0.5134 0.9021 0.7290; 0.8383 0.2482 0.9601; 0.6741 0.1637 0.2470; 0.6827 0.9947 0.4769; 0.8355 0.2450 0.4875; 0.6703 0.1643 0.7038; 0.8417 0.4116 0.7262; 0.6816 0.4994 0.9592; 0.8398 0.7556 0.9618; 0.8471 0.9200 0.2317; 0.6827 0.4987 0.4934; 0.8434 0.7558 0.4883; 0.6933 0.6653 0.7272; 0.8446 0.9185 0.7198", "Zr": "0.1456 0.7560 0.9647; 0.5086 0.2624 0.9818; 0.3315 0.7198 0.2352; 0.3081 0.4854 0.4633; 0.8403 0.4033 0.2224; 0.6931 0.6589 0.2211", "Sr": "0.3406 0.0030 0.9998; 0.3469 0.0093 0.4542; 0.3102 0.1591 0.7271; 0.5006 0.4269 0.7234; 0.3363 0.6844 0.7124; 0.6794 0.0040 0.9749", "N": "0.0029 0.0039 0.2195; 0.1258 0.2666 0.2127; 0.9941 0.1645 0.4672; 0.1296 0.4188 0.4549; 0.0032 0.0088 0.7130; 0.1227 0.2695 0.7193; 0.9919 0.1641 0.9651; 0.1460 0.4280 0.9764; 0.9922 0.5133 0.2127; 0.1302 0.7529 0.2168; 0.9856 0.6612 0.4701; 0.1363 0.9059 0.4696; 0.9907 0.5041 0.7191; 0.1256 0.7572 0.7125; 0.9794 0.6590 0.9617; 0.1437 0.9180 0.9618; 0.3323 0.8948 0.2279; 0.5190 0.2557 0.2321; 0.3188 0.2261 0.4340; 0.5215 0.4279 0.4462; 0.3387 0.9444 0.7162; 0.5151 0.2345 0.7036; 0.3136 0.2157 0.0016; 0.5098 0.4363 0.9918; 0.3240 0.4397 0.2138; 0.5296 0.7394 0.2395; 0.2834 0.6538 0.4448; 0.5411 0.9023 0.4578; 0.2948 0.4884 0.7179; 0.5472 0.7476 0.7033; 0.3418 0.6573 0.9980; 0.5167 0.8785 0.9781; 0.6826 0.0015 0.2430; 0.8337 0.2341 0.2174; 0.6750 0.1688 0.4696; 0.8357 0.4114 0.4750; 0.6797 0.0003 0.6950; 0.8324 0.2496 0.7129; 0.6786 0.1941 0.9604; 0.8416 0.4105 0.9601; 0.6761 0.4897 0.2085; 0.8473 0.7619 0.2164; 0.6980 0.6575 0.4735; 0.8454 0.9133 0.4730; 0.7039 0.5109 0.7240; 0.8386 0.7545 0.7171; 0.6823 0.6608 0.9658; 0.8654 0.9043 0.9596"}}, "run_times": ["one route's r²SCAN+rVV10 relaxations and elastic bands in our DFT code, with starts and steps from PET-MAD (96 atoms): 1,775 s on 8 vCPUs (AMD EPYC 9755).", "a search for paths with PET-MAD, and its r²SCAN+rVV10 saddles in our DFT code, 2 runs (96 atoms): 2,861 to 4,719 s each on 16 vCPUs (AMD EPYC 9755, Intel Xeon 6975P-C).", "r²SCAN+rVV10 single points in our DFT code, with a search for lower electronic states and Bader charges (96 atoms): 794 s on 8 vCPUs (AMD EPYC 9755).", "the phases, bands and saddle relaxed again in r²SCAN, in our DFT code, with steps from PET-MAD (96 atoms): 605 s on 8 vCPUs (AMD EPYC 9755).", "r²SCAN single points in our DFT code, with a search for lower electronic states (96 atoms): 259 s on 8 vCPUs (AMD EPYC 9755).", "the phases, bands and saddle relaxed again in PBEsol, in our DFT code, with steps from PET-MAD (96 atoms): 393 s on 8 vCPUs (AMD EPYC 9755).", "PBEsol single points in our DFT code, with a search for lower electronic states (96 atoms): 58 s on 8 vCPUs (AMD EPYC 9755).", "the phases, bands and saddle relaxed again in LDA, in our DFT code, with steps from PET-MAD (96 atoms): 579 s on 8 vCPUs (AMD EPYC 9755).", "LDA single points in our DFT code, with a search for lower electronic states (96 atoms): 80 s on 8 vCPUs (AMD EPYC 9755).", "HSE06 single points in our DFT code, with a search for lower electronic states (96 atoms): 33 s on one H100.", "r²SCAN+rVV10 single points in our DFT code, with a search for lower electronic states and Berry phases (96 atoms): 513 s on 8 vCPUs (AMD EPYC 9755).", "r²SCAN single points in our DFT code, with a search for lower electronic states and Berry phases (96 atoms): 426 s on 8 vCPUs (AMD EPYC 9755).", "PBEsol single points in our DFT code, with a search for lower electronic states and Berry phases (96 atoms): 121 s on 8 vCPUs (AMD EPYC 9755).", "LDA single points in our DFT code, with a search for lower electronic states and Berry phases (96 atoms): 101 s on 8 vCPUs (AMD EPYC 9755)."]}